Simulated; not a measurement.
{"formula": "Sm2O2(CN2)", "space_group": "P-3m1", "property": "point defect", "of": {"defect": "interstitial O"}, "method": {"name": "HSE06 supercell at one k-point, with the atoms held where r²SCAN left them after a search in PBEsol, and corrected for its size", "program": "VASP 6.6.1, with our DFT code for the band gap and the permittivities, and pydefect 0.10.1 for the correction"}, "notes": ["Charges from +2 to −2 were calculated, in a supercell of 63 atoms whose images lie 10.6 Å apart. There, at one mean-value k-point, away from Γ, VASP relaxed 19 defect structures with PBEsol, and then, with r²SCAN, the best at each charge that the defect held. A relaxation stops, often at its first step in the second functional, once it is predicted to gain under 4 meV more in the first or 8 meV in the second, and that gain is counted. One that runs out of steps may have up to 50 meV left. The size correction (after Kumagai and Oba) uses a static permittivity of 10.5 to 12.1 by axis.", "Each charge's spin was chosen at a k-point that splits degenerate levels, and in PBEsol unless another came close there, so a higher one may be the true one. Only its likeliest places were calculated, so a lower one may have been missed. Only the nearest neighbours are listed, so longer bonds may be left out.", "The remaining notes are on the crystal's structure and ground state.", "Sm is calculated as trivalent, with its 4f electrons held in the core, so their moment and levels are left out. Its PAW file is pslibrary's, regenerated with an added f projector that was set by agreement with VASP.", "Sm's empty 4f level may really lie below the conduction band, and narrow the gap.", "The gap in r²SCAN is usually too narrow, unless a real 4f level lies inside it."], "caution": "Some of these results are doubtful; see the notes after them.", "structure": {"cell": {"a": 3.828, "c": 8.269}, "sites": [["Sm", "2d", "1/3", "2/3", 0.3207], ["C", "1a", 0, 0, 0], ["O", "2d", "1/3", "2/3", 0.6031], ["N", "2c", 0, 0, 0.1485]], "relaxed_in": "r²SCAN", "starting_structure": "a calculated one from the Materials Project"}, "values": {"host_band_gap_eV": 5.05, "stable_charges": [0, -2], "further_charges_may_be_stable": true, "transition_levels": [{"charges": "0/-2", "above_valence_band_eV": 2.1, "below_conduction_band_eV": 2.95}]}, "ground_state": {"method": "r²SCAN", "program": "our DFT code", "energy_above_hull_meV_per_atom": 0, "magnetic_order_without_4f_moments": "none"}, "notes_on_the_results": {"notes": ["VASP then ran HSE06 on four of the defect's structures and on the perfect cell, with the atoms held. Those are the states that were stable in r²SCAN or might become so, and the hybrid hasn't tested any other charge. The valence-band top is the perfect cell's highest level, moved by r²SCAN's step from its k-point to the true top, and the gap of 5.0 eV is HSE06's by our DFT code. The 4f electrons of Sm are held in the core, so any band edge, level or trapping that they would bring is left out.", "A charge of +1 isn't counted, since its last carriers may belong to the host, and stay near the defect only in so small a cell. But it may be a real state of the defect.", "As the Fermi level rises through the gap, the defect's charge seems to go from +1 to 0, then −2. (+1/0) isn't settled, and came out 0.13 eV above the valence-band top and 4.92 eV below the conduction-band bottom. (0/−2) lies 2.10 eV above the valence-band top and 2.95 eV below the conduction-band bottom. It takes more than one electron at once (negative U), and there the charge −1 lies 0.49 eV higher.", "Counting from the valence-band top, the study from r²SCAN's energies, in the same gap, has (0/−2) at 1.96 eV.", "At a charge of −2, it has 6 Sm at 2.51 Å, 6 O at 2.54 Å and 2 N at 2.93 Å. At a charge of 0, it has 1 N at 1.45 Å, and one N atom has moved 1.0 Å away from it. At a charge of +1, with one unpaired electron and 66% of the atoms' spin on two N and one O, it has 1 N at 1.39 Å, and one N atom has moved 0.9 Å away from it.", "At a charge of +1, HSE06 leaves a force of 2.2 eV/Å, net of any in the perfect cell, on an atom, so that state might gain up to some tenths of an eV by relaxing.", "HSE06 often makes so wide a gap too narrow, by a few tenths of an eV or, in the widest, by over 2 eV, so levels may lie further from one edge or both than is given, and one just inside the true gap may be missed."], "on_the_method": {"known_error": "This sort of defect wasn't checked systematically, but donors' levels deeper than 0.1 eV were 0.3 eV from measured ones on average, and anion vacancies' 0.5 eV."}}, "run_times": {"this_property": ["Our DFT code, r²SCAN single point (7 atoms, 108 k-points): 4 s on 4 vCPUs (Intel Xeon).", "Our DFT code, HSE06 single point with band energies (7 atoms, 75 k-points, bands at 2 k-points): 15 s on 16 vCPUs (Intel Xeon).", "Our DFT code, r²SCAN single point with band energies (7 atoms, 243 k-points, bands at 4 k-points): 6 s on 4 vCPUs (Intel Xeon).", "Our DFT code, r²SCAN DFPT Γ-point phonons, permittivity and Born charges with their ground state (7 atoms, 108 k-points, 144-point k-mesh for the field's response in a reduced basis, 400-point k-mesh for the sum of the electric susceptibility): 2.1 min on 4 vCPUs (AMD EPYC).", "pydefect, finite-size charge corrections, 21 runs: 2 to 4 s each on 4 vCPUs, summing to 49 s.", "Its runs, timed or not, include those on the perfect crystal, and the semilocal search for the defect's structures."]}}